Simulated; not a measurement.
{"formula": "HoHg", "space_group": "Pm-3m", "property": "surface energy and work function", "of": {"face": "(1 1 1)", "terminations": ["Ho, with Hg at 1.06 Å beneath it as cut", "Hg, with Ho at 1.06 Å beneath it as cut"]}, "method": {"name": "r²SCAN on a slab", "program": "our DFT code", "known_error": "In our r²SCAN tests, work functions were 0.2 eV too low on average and up to 0.7 (37 faces of 16 crystals), and five elements' mean surface energies within 21% of measurement; compounds' are untested."}, "notes": ["The surface stress is rough: in our test on one face of a metal, it went from 0.8 to 1.9 N/m with the mesh and the thickness.", "The cut breaks 25.7 Ho–Hg (3.18 Å) and 12.8 Ho–Ho (3.67 Å) bonds per nm², for the two new faces together.", "The slab's two sides differ, so its energy and stress are their means, and any pair of numbers is in the order of the terminations.", "The slab is bare and stoichiometric. A learned potential (PET-OMat) chose its cut and starting positions, from which r²SCAN relaxed it, with its middle held. A reconstruction may have been missed, and no other thickness was tried.", "The values leave out spin–orbit coupling.", "The remaining notes are on the crystal's structure and ground state.", "Ho is calculated as trivalent, with its 4f electrons held in the core, so their moment and levels are left out. Its PAW file is pslibrary's, regenerated with an added f projector that was set by agreement with VASP.", "The ground state's values with spin–orbit coupling are our DFT code's without it, plus the changes that VASP finds in r²SCAN, since our DFT code can't add it with our PAW files that hold 4f electrons in the core."], "structure": {"cell": {"a": 3.671}, "sites": [["Ho", "1a", 0, 0, 0], ["Hg", "1b", 0.5, 0.5, 0.5]], "relaxed_in": "r²SCAN", "starting_structure": "a measured one from the Crystallography Open Database", "slab": {"atoms": 14, "thickness_A": 14.8, "surface_cell": {"a": 5.19, "b": 5.19, "gamma": 60.0}}}, "values": {"mean_surface_energy_J_per_m2": 1.17, "work_function_eV": [2.73, 3.86], "mean_tensile_surface_stress_averaged_over_directions_N_per_m": 1.3, "outer_atoms_move_out_from_slab_middle_A": [{"Ho": -0.21}, {"Hg": -0.21}]}, "ground_state": {"method": "r²SCAN", "program": "our DFT code", "energy_above_hull_meV_per_atom": 0, "magnetic_order_without_4f_moments": "none"}, "notes_on_the_results": {"notes": ["Another cut of this face gives 1.15 J/m²."]}, "run_times": {"this_property": ["The learned potential PET-OMat, first guess at the structure, which DFT may not use (2 atoms): 15 s on 4 vCPUs (Intel Xeon).", "The learned potential PET-OMat, screening and relaxations of candidate slabs, 3 runs (at most 112 atoms): from 13 s (1 face) to 24 s (7 faces) on 16 vCPUs (Intel Xeon), summing to 51 s.", "Our DFT code, r²SCAN relaxation in a fixed cell, 4 runs (cell with vacuum): from 11 s (14 atoms, 49 k-points, 4 steps) to 91 s (28 atoms, 35 k-points, 4 steps) on 16 vCPUs (Intel Xeon), summing to 2.6 min.", "Our DFT code, r²SCAN relaxation in a fixed cell (8 atoms, 100 k-points, cell with vacuum, 4 steps): 41 s on 4 vCPUs (Intel Xeon).", "Our DFT code, r²SCAN single point, 3 runs (cell with vacuum): from 15 s (12 atoms, 165 k-points) to 65 s (28 atoms, 77 k-points) on 16 vCPUs (Intel Xeon), summing to 1.7 min.", "Our DFT code, r²SCAN single point, 7 runs: from 11 s (2 atoms, 4,050 k-points) to 75 s (14 atoms, 121 k-points, cell with vacuum) on 4 vCPUs (Intel Xeon), summing to 5.2 min.", "Together these used 1.8 vCPU-hours.", "These runs were for 5 cuts of its faces together."]}}